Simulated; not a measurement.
{"material": "amorphous Si₆₇B₂₈Li₅ oxide", "family": "silicate glasses and oxynitrides", "design": {"base": "Si", "second": "B", "second_percent": 28, "third": "Li", "third_percent": 5, "fourth": null, "fourth_percent": 0, "nitrogen": 0}, "nominal_atomic_percent": {"B": 10.05, "Li": 1.8, "O": 64.09, "Si": 24.06}, "method": "One cell of this glass, which learned potentials quenched from the melt and DFT then relaxed. One cell's values scatter about the glass's. Springs kept the hot anions from pairing. So fast a quench leaves more disorder than a real glass has, and the composition may really crystallise or unmix. VASP then calculated the cells in r²SCAN+rVV10 at one k-point, without spin. A cell counts as relaxed if no force is over 0.15 eV/Å. A learned potential proposes how the ions follow a strain or a field, and directions in which it slides are pinned. That can leave one cell's modulus a fifth too high. The moduli are Voigt's averages, an upper bound. Neighbours are counted within 1.32 times the cation's usual distance to its three nearest anions, and their means are over the cations. The mean bond length averages each kind of bond's median. The formation energy is from the elements' crystals and molecules, whose runs had their own cutoff and k-meshes, with no correction. The electrons' responses are plain r²SCAN's. The spectrum is of independent electrons on a finer mesh, with the empty bands raised by HSE06's shift. Tauc's line is fitted where α is 30,000 to 200,000 per cm, and no gap is given where it ends well below the cells' lowest transitions. The index is at 633 nm, from ε∞ in a finite field, with that spectrum's dispersion.", "check_against_measurements": {"summary": "Against measurements on dense films and bulk glasses of oxides and oxynitrides, this method's mean error, and its root-mean-square error in a change, were: density 1% low and 5% (45 cases); Young's modulus 18% low and 21% (29 cases); index 1% high and 3% (34 cases); dielectric constant κ 3% low and 37% (76 cases); Tauc gap 13% low and 23% (31 cases, and 1 with no value). Over amorphous materials of all sorts, they were 1% high and 2% for 50 bond lengths, and 1% high and 13% for 53 coordination numbers. No formation energy or thermal conductivity was compared.", "properties": {"density": {"bar": "met", "least_change_taken_as_resolved": "12%"}, "Young's modulus": {"bar": "missed, with an error in a change of 21% (23% among films), against a bar of 11% and 64% for predicting no change", "least_change_taken_as_resolved": "26%"}, "refractive index": {"bar": "missed, with an error in a change of 4.1% among films, against a bar of 3.5% and 19% for predicting no change", "least_change_taken_as_resolved": "7%"}, "dielectric constant κ": {"bar": "missed, with an error in a change of 37% (45% among films), against a bar of 15% and 90% for predicting no change", "least_change_taken_as_resolved": "57%"}, "Tauc gap": {"bar": "missed, with an error in a change of 23%, against a bar of 9% and 39% for predicting no change", "least_change_taken_as_resolved": "26%"}, "mean bond length": {"bar": "missed, with an error in a change of 2.7% among films, against a bar of 2% and 22% for predicting no change", "least_change_taken_as_resolved": "4%"}, "mean coordination number": {"bar": "missed, with an error in a change of 13% (15% among films), against a bar of 10% and 69% for predicting no change", "least_change_taken_as_resolved": "17%"}}}, "atoms_in_the_cell": {"B": 10, "Li": 2, "O": 64, "Si": 24}, "density_g_per_cm3": 2.132, "youngs_modulus_gpa": 47.509, "mean_coordination": 3.722, "mean_bond_length_angstrom": 1.58, "formation_energy_ev_per_atom": -2.833, "static_dielectric_constant": 3.967, "refractive_index": 1.468, "tauc_gap_ev": 8.091, "bulk_modulus_gpa": 39.238, "shear_modulus_gpa": 18.298, "electronic_dielectric_constant": 2.132, "hse06_gap_between_levels_at_gamma_ev": 6.96, "failures": [], "structure_from_the_learned_potential": {"cubic_cell_side_angstrom": 11.239, "positions_angstrom": {"B": [[5.1, 1.891, 2.289], [4.026, 1.376, 0.232], [7.125, 8.558, 1.799], [10.887, 9.531, 8.621], [7.318, 10.266, 11.207], [3.216, 9.533, 3.828], [11.186, 11.109, 3.903], [3.974, 1.951, 9.091], [3.741, 8.615, 9.821], [3.403, 5.785, 1.514]], "Li": [[2.478, 3.751, 10.708], [7.84, 1.249, 1.27]], "O": [[4.733, 2.24, 0.999], [3.397, 5.975, 6.931], [6.703, 6.453, 10.587], [1.753, 6.089, 4.875], [5.083, 0.599, 6.517], [3.391, 1.933, 10.357], [10.451, 8.287, 8.306], [3.367, 8.867, 11.112], [1.873, 3.86, 6.338], [0.808, 6.217, 8.033], [8.456, 8.578, 2.403], [8.35, 2.724, 2.313], [0.113, 5.655, 1.941], [7.283, 9.027, 0.285], [3.065, 9.516, 2.468], [3.175, 4.528, 2.044], [4.524, 2.535, 3.318], [6.796, 4.724, 1.311], [3.278, 7.523, 9.157], [0.684, 4.734, 10.838], [9.784, 1.198, 6.597], [11.083, 10.455, 7.653], [0.61, 7.779, 3.271], [6.574, 7.266, 1.844], [9.387, 4.541, 0.702], [8.154, 2.58, 5.037], [8.655, 4.789, 3.368], [10.412, 10.034, 3.61], [2.473, 6.764, 1.625], [4.583, 9.48, 9.177], [1.189, 1.383, 7.092], [8.28, 11.151, 2.681], [0.75, 3.391, 8.625], [1.424, 10.418, 0.682], [2.477, 5.03, 9.31], [5.038, 5.593, 8.83], [0.414, 11.226, 5.166], [3.29, 2.495, 8.067], [6.214, 9.534, 2.386], [7.628, 5.449, 8.349], [6.465, 7.819, 8.33], [11.154, 9.84, 9.915], [4.023, 10.484, 4.401], [0.358, 7.928, 5.98], [3.852, 0.103, 0.647], [10.528, 2.954, 3.998], [3.719, 4.513, 4.667], [10.062, 10.175, 0.993], [0.347, 8.012, 0.662], [5.178, 9.232, 6.504], [2.586, 8.654, 4.665], [0.271, 0.802, 2.94], [9.129, 3.675, 7.179], [7.333, 1.763, 7.408], [0.221, 3.048, 1.524], [10.169, 5.077, 9.159], [1.922, 2.817, 3.545], [6.044, 0.95, 2.484], [6.567, 10.741, 4.716], [5.231, 1.454, 8.98], [4.524, 5.98, 0.772], [6.665, 10.557, 8.173], [7.385, 0.252, 11.009], [9.686, 6.233, 6.861]], "Si": [[6.105, 0.805, 7.775], [11.209, 0.447, 6.647], [5.173, 10.546, 5.539], [10.955, 7.159, 7.262], [3.321, 3.622, 3.386], [1.772, 2.796, 7.544], [8.945, 3.224, 3.807], [0.46, 2.413, 3.004], [8.605, 2.292, 6.586], [3.495, 6.028, 8.559], [8.25, 4.331, 1.831], [6.138, 6.149, 0.817], [0.118, 9.572, 0.242], [6.466, 6.335, 9.005], [11.003, 4.487, 0.893], [9.145, 5.108, 7.921], [5.733, 9.219, 8.044], [2.966, 10.021, 0.932], [1.317, 7.635, 4.714], [0.888, 7.059, 1.86], [6.723, 10.855, 3.116], [0.634, 4.957, 9.153], [9.331, 9.909, 2.413], [2.69, 5.126, 5.767]]}}, "structure_relaxed_by_dft": {"cubic_cell_side_angstrom": 11.233, "positions_angstrom": {"B": [[5.114, 1.889, 2.284], [4.028, 1.381, 0.231], [7.118, 8.546, 1.799], [10.882, 9.524, 8.614], [7.299, 10.251, 11.189], [3.213, 9.539, 3.832], [11.187, 11.101, 3.902], [3.972, 1.966, 9.084], [3.742, 8.612, 9.818], [3.392, 5.776, 1.508]], "Li": [[2.452, 3.731, 10.702], [7.866, 1.23, 1.253]], "O": [[4.758, 2.238, 0.988], [3.39, 5.97, 6.928], [6.709, 6.433, 10.586], [1.76, 6.095, 4.861], [5.08, 0.607, 6.52], [3.388, 1.945, 10.352], [10.431, 8.281, 8.303], [3.378, 8.861, 11.113], [1.856, 3.864, 6.329], [0.806, 6.223, 8.031], [8.457, 8.564, 2.393], [8.352, 2.716, 2.313], [0.089, 5.653, 1.949], [7.263, 9.016, 0.282], [3.074, 9.518, 2.471], [3.172, 4.518, 2.042], [4.521, 2.526, 3.311], [6.773, 4.71, 1.324], [3.273, 7.526, 9.147], [0.678, 4.752, 10.837], [9.786, 1.191, 6.574], [11.085, 10.444, 7.643], [0.606, 7.783, 3.264], [6.564, 7.255, 1.842], [9.368, 4.538, 0.699], [8.144, 2.58, 5.037], [8.64, 4.792, 3.367], [10.418, 10.017, 3.613], [2.456, 6.75, 1.623], [4.586, 9.477, 9.173], [1.194, 1.38, 7.104], [8.29, 11.14, 2.688], [0.755, 3.395, 8.63], [1.423, 10.402, 0.688], [2.476, 5.033, 9.311], [5.036, 5.597, 8.828], [0.434, 11.226, 5.16], [3.293, 2.516, 8.058], [6.218, 9.529, 2.398], [7.625, 5.442, 8.338], [6.471, 7.818, 8.341], [11.149, 9.835, 9.908], [4.024, 10.487, 4.411], [0.352, 7.924, 5.976], [3.84, 0.113, 0.65], [10.523, 2.964, 3.995], [3.716, 4.504, 4.665], [10.055, 10.168, 0.993], [0.335, 8.0, 0.652], [5.179, 9.228, 6.503], [2.57, 8.667, 4.669], [0.259, 0.803, 2.932], [9.14, 3.666, 7.178], [7.341, 1.762, 7.415], [0.216, 3.049, 1.515], [10.164, 5.078, 9.153], [1.92, 2.805, 3.533], [6.061, 0.951, 2.483], [6.576, 10.739, 4.727], [5.232, 1.465, 8.979], [4.515, 5.983, 0.77], [6.666, 10.555, 8.17], [7.366, 0.243, 10.986], [9.68, 6.224, 6.848]], "Si": [[6.107, 0.812, 7.779], [11.213, 0.442, 6.641], [5.176, 10.546, 5.542], [10.941, 7.158, 7.257], [3.319, 3.613, 3.384], [1.772, 2.801, 7.539], [8.937, 3.228, 3.81], [0.453, 2.413, 2.996], [8.609, 2.286, 6.582], [3.492, 6.03, 8.556], [8.234, 4.324, 1.831], [6.127, 6.135, 0.817], [0.114, 9.565, 0.239], [6.469, 6.327, 9.003], [10.985, 4.49, 0.89], [9.142, 5.101, 7.913], [5.736, 9.215, 8.042], [2.969, 10.014, 0.936], [1.31, 7.639, 4.709], [0.875, 7.053, 1.856], [6.73, 10.854, 3.124], [0.637, 4.965, 9.152], [9.337, 9.894, 2.418], [2.686, 5.126, 5.757]]}}, "run_times": ["melt and quench on the learned potential PET-MAD-S 1.6 (with VASP's single points, to correct its pressure), 6 runs (100 to 104 atoms): 5,326 to 6,188 s each on 4 vCPUs (AMD EPYC).", "r²SCAN+rVV10 relaxation in VASP, 6 runs (100 to 104 atoms): 149 to 527 s each on 16 vCPUs (AMD EPYC, Intel Xeon).", "r²SCAN response to a field in VASP, 4 runs (100 atoms): 741 to 1,072 s each on 16 vCPUs (AMD EPYC, Intel Xeon).", "r²SCAN response to a field in VASP (again, by damped steps, as the Born charges had missed their sum rule), 3 runs (100 atoms): 1,053 to 2,318 s each on 16 vCPUs (AMD EPYC, Intel Xeon).", "r²SCAN+rVV10 force constants in VASP, 4 runs (100 atoms): 359 to 1,148 s each on 16 vCPUs (AMD EPYC, Intel Xeon).", "r²SCAN+rVV10 elastic constants in VASP, 6 runs (100 to 104 atoms): 627 to 1,037 s each on 16 vCPUs (Intel Xeon).", "HSE06 levels in VASP, 4 runs (100 atoms): 57 to 182 s each on 16 vCPUs (AMD EPYC, Intel Xeon).", "r²SCAN optical spectrum in VASP, 4 runs (100 atoms): 354 to 514 s each on 16 vCPUs (AMD EPYC, Intel Xeon)."]}